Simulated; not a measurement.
{"formula": "BaAgBi", "space_group": "P6_3/mmc", "property": "band gap", "method": {"name": "HSE06, without phonons or spin–orbit coupling, but for the values that name the coupling", "program": "dft", "known_error": "In our tests HSE06 closed several narrow gaps, of up to 0.3 eV, and an optical one of 0.75 eV. A zero can also be false where the real crystal has a lower symmetry."}, "caution": "The crystal's structure or ground state is in some doubt; see the notes after the results.", "values": {"band_gap_eV": 0.0, "band_gap_with_spin_orbit_eV": 0.0}, "structure": {"cell": {"a": 4.956, "c": 9.218}, "sites": [["Ba", "2a", 0, 0, 0], ["Ag", "2c", "1/3", "2/3", 0.25], ["Bi", "2d", "1/3", "2/3", 0.75]], "relaxed_in": "r²SCAN+rVV10", "starting_structure": "a calculated one from the Open Quantum Materials Database"}, "ground_state": {"method": "r²SCAN+rVV10", "program": "dft", "energy_above_hull_meV_per_atom": 0, "band_gap_eV": 0.0, "band_gap_with_spin_orbit_eV": 0.0, "magnetic_order": "none"}, "notes_on_the_results": {"notes": ["The bands touch, cross or nearly do, so any gap is under 0.05 eV.", "The band edges aren't followed once the gap has closed, so how far the bands overlap or have crossed is unknown.", "When HSE06 is made self-consistent with spin–orbit coupling, any gap is still under 0.05 eV.", "The remaining notes are on the crystal's structure and ground state.", "The crystal's relaxation began in space group P6_3mc with 6 atoms in the primitive cell, and ended within 0.03 Å of the higher symmetry of space group P6_3/mmc.", "The ground state's bands, in r²SCAN+rVV10, touch or overlap only slightly, and that functional can close a real gap."]}, "run_times": {"this_property": ["HSE06 single point with band energies (6 atoms, 108 k-points, bands at 2 k-points): 19 s on 16 vCPUs (AMD EPYC).", "HSE06+SOC single point with band energies, 2 runs (6 atoms, 108 k-points): 1.9 min (bands at 1 k-point) and 4.5 min (bands at 5 k-points) on 16 vCPUs (AMD EPYC).", "Together these used 1.8 vCPU-hours."]}}